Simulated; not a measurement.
{"formula": "La3Al2O7", "space_group": "I4/mmm", "property": "Bader charges", "method": {"name": "r²SCAN, with Bader's analysis of the density", "program": "our DFT code", "known_error": "In our tests on over 100 crystals, our DFT code's and VASP's mean charges of an element differed by 0.01 e in the median, and by about 0.3 e at most, in perchlorates, where our DFT code's match a calculation with all the electrons."}, "notes": ["Sites are numbered by element in the order of the structure's list, and are given only where an element's atoms differ by 0.05 e or more.", "A Bader charge is not an oxidation state: in a salt it's usually smaller, and in an alloy it also counts how the atoms share the space.", "Our own script averages the atoms' charges, and gives any maximum of the density on a bond between two like atoms of a non-metal or metalloid to those atoms.", "Electrons between the atoms, as in an electride, count as an atom's unless the density has a maximum there."], "structure": {"cell": {"a": 3.778, "c": 20.148}, "sites": [["La", "2a", 0, 0, 0], ["La", "4e", 0, 0, 0.1865], ["Al", "4e", 0, 0, 0.4053], ["O", "2b", 0, 0, 0.5], ["O", "4e", 0, 0, 0.3077], ["O", "8g", 0, 0.5, 0.0941]], "relaxed_in": "r²SCAN", "starting_structure": "a calculated one from the Alexandria database"}, "values": {"mean_charges_e": {"La": 1.94, "Al": 2.59, "O": -1.57}, "charges_of_unlike_sites_e": {"La1": 2.15, "La2": 1.84}, "mean_basin_volumes_Å3": {"La": 18.1, "Al": 3.1, "O": 11.9}}, "ground_state": {"method": "r²SCAN", "program": "our DFT code", "energy_above_hull_meV_per_atom": 63, "magnetic_order": "none"}, "run_times": {"this_property": ["Our DFT code, r²SCAN single point with Bader charges (12 atoms, 675 k-points): 21 s on 4 vCPUs (AMD EPYC)."]}}